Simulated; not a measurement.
{"formula": "Ta3AsP6O24", "space_group": "R3", "property": "spin–orbit splittings at the band edges", "method": {"name": "r²SCAN with spin–orbit coupling", "program": "dft", "known_error": "In our tests on 11 semiconductors with no atom heavier than tellurium, r²SCAN's split-off energies were typically 5% under the measured ones (in Carrier and Wei, arXiv:cond-mat/0403409), while its gaps are usually too narrow, and its spin splittings have had only one test against measurement (Sakano et al., arXiv:1205.3005)."}, "notes": ["The bands, and so the gap, were made self-consistent with spin–orbit coupling, with no atom moved.", "Coordinates of k are in the reciprocal axes of the conventional cell.", "The remaining notes are on the crystal's structure and ground state.", "In a wide-gap oxide of Ti, V, Nb, Ta, Mo or W, the gap in r²SCAN is typically 0 to 15% below the measured edge of absorption, by our tests."], "structure": {"cell": {"a": 8.644, "c": 22.398}, "sites": [["Ta", "3a", 0, 0, 0], ["Ta", "3a", 0, 0, 0.215], ["Ta", "3a", 0, 0, 0.4963], ["As", "3a", 0, 0, 0.7104], ["P", "9b", 0.008, 0.2812, 0.1056], ["P", "9b", 0.0532, 0.668, 0.2733], ["O", "9b", 0.0184, 0.1892, 0.1631], ["O", "9b", 0.0213, 0.8257, 0.5492], ["O", "9b", 0.0661, 0.2069, 0.0525], ["O", "9b", 0.0772, 0.2365, 0.7647], ["O", "9b", 0.1468, 0.6751, 0.9289], ["O", "9b", 0.1563, 0.4787, 0.1129], ["O", "9b", 0.1839, 0.735, 0.3245], ["O", "9b", 0.1796, 0.7286, 0.6195]], "relaxed_in": "r²SCAN", "starting_structure": "a guess, made by putting other elements into another crystal's structure, and relaxing or resizing it with learned potentials"}, "values": {"r²SCAN_gap_without_the_coupling_eV": 3.06, "r²SCAN_gap_with_the_coupling_eV": 2.99, "valence_top_at": "zone-boundary point k = (0, 0, 1.5)", "conduction_bottom_at": "zone-boundary point k = (0, 0, 1.5)", "valence_spin_splitting_meV": 0, "valence_spin_splitting_coefficient_α_eV_Å": "under 0.05", "conduction_spin_splitting_meV": 0, "conduction_spin_splitting_coefficient_α_eV_Å": 0.07}, "ground_state": {"method": "r²SCAN", "program": "dft", "energy_above_hull_meV_per_atom": 0, "magnetic_order": "none"}, "notes_on_the_results": {"notes": ["Without the coupling, neither edge is a threefold level that lies clear of the other bands, so no split-off energy is given.", "Spins at the valence edge: the band's two branches lie within 1 meV of each other. Near the zone-boundary point k = (0, 0, 1.5) they have no splitting that is linear in k, or one with a coefficient under 0.05 eV Å. The fit gives about 0.006, which is too small to be resolved here.", "Spins at the conduction edge: the band's two branches lie within 1 meV of each other. Near the zone-boundary point k = (0, 0, 1.5) they part by 2αk, with a linear coefficient α of 0.07 eV Å across [0 0 1] and next to nothing along it. The spins mix Rashba's pattern with a radial one. Their component along any one axis makes up at most 49% of their squared length, with each direction of k weighted by its splitting squared. Rashba's pattern makes up 47% of the spins' squared length, with the same weights."]}, "run_times": {"this_property": ["r²SCAN+SOC single point with band energies (34 atoms, 25 k-points, with a search for the band edges over many further k-points): 92 s on 16 vCPUs (AMD EPYC)."]}}